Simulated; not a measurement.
{"formula": "SrWO4", "space_group": "P4/nbm", "property": "point defect", "of": {"defect": "Cl on O's site"}, "method": {"name": "HSE06 supercell at one k-point, with the atoms held where r²SCAN left them after a search in PBEsol, and corrected for its size", "program": "VASP 6.6.1, with our DFT code for the band gap and the permittivities, and pydefect 0.10.1 for the correction"}, "notes": ["Charges from +1 to −1 were calculated, in a supercell of 48 atoms whose images lie 9.7 Å apart. There, at one mean-value k-point, away from Γ, VASP relaxed eleven defect structures with PBEsol, and then, with r²SCAN, the best at each charge that the defect held. A relaxation stops, often at its first step in the second functional, once it is predicted to gain under 4 meV more in the first or 8 meV in the second, and that gain is counted. One that runs out of steps may have up to 50 meV left. The size correction (after Kumagai and Oba) uses a static permittivity of 8.8 to 9.4 by axis.", "Each charge's spin was chosen at a k-point that splits degenerate levels, and in PBEsol unless another came close there, so a higher one may be the true one. Only the nearest neighbours are listed, so longer bonds may be left out.", "In such a compound of W, HSE06's gap may be too wide as well as too narrow, and the levels' depths err with it.", "The remaining notes are on the crystal's structure and ground state.", "In a wide-gap oxide of Ti, V, Nb, Ta, Mo or W, the gap in r²SCAN is typically 0 to 15% below the measured edge of absorption, by our tests."], "caution": "Some of these results are doubtful; see the notes after them.", "structure": {"origin_choice": 2, "cell": {"a": 5.864, "c": 5.079}, "sites": [["Sr", "2a", 0.25, 0.25, 0], ["W", "2d", 0.75, 0.25, 0.5], ["O", "8m", 0.0825, 0.9175, 0.2777]], "relaxed_in": "r²SCAN", "starting_structure": "a guess, made by putting other elements into another crystal's structure, and relaxing or resizing it with learned potentials"}, "values": {"host_band_gap_eV": 5.34, "stable_charges": null, "transition_levels": [{"charges": "+1/0", "above_valence_band_eV": 3.44, "below_conduction_band_eV": 1.9}, {"charges": "0/-1", "above_valence_band_eV": null, "below_conduction_band_eV": null}]}, "ground_state": {"method": "r²SCAN", "program": "our DFT code", "energy_above_hull_meV_per_atom": 46, "magnetic_order": "none"}, "notes_on_the_results": {"notes": ["VASP then ran HSE06 on three of the defect's structures and on the perfect cell, with the atoms held. Those are the states that were stable in r²SCAN or might become so, and the hybrid hasn't tested any other charge. The valence-band top is the perfect cell's highest level, moved by r²SCAN's step from its k-point to the true top, and the gap of 5.3 eV is HSE06's by our DFT code. These values leave out spin–orbit coupling, which narrows the ground state's gap by 0.03 eV.", "The study in r²SCAN has these doubts. At a charge of −1, but for the move of the conduction-band bottom to HSE06's, electrons are bound hardly more deeply than in the perfect crystal, if at all, and may lie on the host. So that charge isn't counted. Whether a charge more negative than 0 is stable isn't known, since that turns on an energy that this method can't give. The hybrid ran only on its structures, so a level beside a charge of −1 isn't settled here either.", "As the Fermi level rises through the gap, the defect's charge seems to go from +1 to 0, then −1. (+1/0) lies 3.44 eV above the valence-band top and 1.90 eV below the conduction-band bottom. (0/−1) isn't settled, and came out 4.66 eV above the valence-band top and 0.68 eV below the conduction-band bottom.", "Counting from the valence-band top, the study from r²SCAN's energies, in the same gap, has (+1/0) at 3.52 eV; (0/−1) at 4.70 eV. Not all of that study's levels are settled.", "At a charge of +1, it has 1 W at 2.36 Å and 2 Sr at 2.86 Å, where O had 1 W at 1.79 Å and 2 Sr at 2.60 Å, and lies 0.4 Å off the site, and one W atom has moved 0.8 Å away from the defect's site. At a charge of 0, with one unpaired electron and 83% of the atoms' spin on one W, it has 1 W at 2.42 Å, 2 Sr at 2.83 Å and 1 O at 2.85 Å, where O had 1 W at 1.79 Å, 2 Sr at 2.60 Å and 1 O at 2.64 Å, and lies 0.3 Å off the site, and one W atom has moved 0.8 Å away from the defect's site. At a charge of −1, with two unpaired electrons and 84% of the atoms' spin on one W, it has 1 W at 2.43 Å, 2 Sr at 2.79 Å and 1 O at 2.85 Å, where O had 1 W at 1.79 Å, 2 Sr at 2.60 Å and 1 O at 2.64 Å, and one W atom has moved 0.8 Å away from the defect's site.", "At a charge of −1, HSE06 leaves a force of 0.7 eV/Å, net of any in the perfect cell, on an atom, so that state might gain up to some tenths of an eV by relaxing.", "The remaining notes are on the crystal's structure and ground state.", "The crystal's relaxation began in space group P2/c with 12 atoms in the primitive cell, and ended within 0.03 Å of the higher symmetry of space group P4/nbm.", "The crystal lies 46 meV per atom above another structure of this formula, one from the Materials Project in space group I4_1/a."], "on_the_method": {"known_error": "Twenty donors' levels were 0.13 eV from measured ones on average, but the eight deeper than 0.1 eV were 0.3 off and the worst 1.2."}}, "run_times": {"this_property": ["Our DFT code, r²SCAN single point (12 atoms, 48 k-points): 6 s on 4 vCPUs (AMD EPYC).", "Our DFT code, HSE06 single point with band energies (12 atoms, 36 k-points, bands at 1 k-point): 20 s on 16 vCPUs (AMD EPYC).", "Our DFT code, r²SCAN single point with band energies (12 atoms, 108 k-points, bands at 4 k-points): 7 s on 4 vCPUs (AMD EPYC).", "Our DFT code, r²SCAN DFPT Γ-point phonons, permittivity and Born charges with their ground state (12 atoms, 48 k-points, further k-points of its own for the field's response): 15 s on 16 vCPUs (AMD EPYC).", "pydefect, finite-size charge corrections, 12 runs: 2 to 3 s each on 4 vCPUs (AMD EPYC), summing to 28 s.", "Its runs, timed or not, include those on the perfect crystal, and the semilocal search for the defect's structures."]}}